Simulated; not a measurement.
{"formula": "Ra2UZrO6", "space_group": "Fm-3m", "property": "Bader charges", "method": {"name": "r²SCAN+U (U = 1 eV on uranium), with Bader's analysis of the density", "program": "our DFT code", "known_error": "In our tests on over 100 crystals, our DFT code's and VASP's mean charges of an element differed by 0.01 e in the median, and by about 0.3 e at most, in perchlorates, where our DFT code's match a calculation with all the electrons."}, "notes": ["A Bader charge is not an oxidation state: in a salt it's usually smaller, and in an alloy it also counts how the atoms share the space.", "Our own script averages the atoms' charges, and gives any maximum of the density on a bond between two like atoms of a non-metal or metalloid to those atoms.", "The values leave out spin–orbit coupling.", "The remaining notes are on the crystal's structure and ground state.", "Nearly all the compounds of Ra from which the hull is built are copies of like elements' compounds, so a missing competing phase is likelier than usual.", "The ground state's moments on uranium are the spins alone, without the orbital moments that spin–orbit coupling brings. The real moments on uranium, and their order, may be quite different, or they may vanish.", "In our tests on UO₂, CeO₂ and CeF₃, the gap in r²SCAN+U was about 1 to 3 eV too narrow (against the measured gaps in Chen and Kaltsoyannis, J. Phys. Chem. C 126, 11426, 2022; Lukens et al., Chemical Science, 2023; and Itoh et al., Journal of Luminescence, 2009).", "With spin–orbit coupling a gap in r²SCAN+U is usually too narrow, so it needn't be nearer the real one than the gap without.", "r²SCAN+U can choose the wrong magnetic order, or give one to a crystal that really has none."], "caution": "The crystal's structure or ground state is in some doubt; see the notes after the results.", "values": {"mean_charges_e": {"Ra": 1.61, "U": 2.52, "Zr": 2.64, "O": -1.4}, "mean_basin_volumes_Å3": {"Ra": 26.5, "U": 16.3, "Zr": 10.0, "O": 14.6}}, "structure": {"cell": {"a": 8.736}, "sites": [["Ra", "8c", 0.25, 0.25, 0.25], ["U", "4a", 0, 0, 0], ["Zr", "4b", 0.5, 0.5, 0.5], ["O", "24e", 0.2581, 0, 0]], "relaxed_in": "r²SCAN+U (U = 1 eV on uranium)", "starting_structure": "a guess, made by putting other elements into another crystal's structure, with its cell estimated from like compounds, by learned potentials and a fit to DFT's volumes"}, "ground_state": {"method": "r²SCAN+U", "program": "our DFT code", "energy_above_hull_meV_per_atom": 4, "magnetic_order": "antiferromagnetic"}, "notes_on_the_results": {"notes": ["The remaining notes are on the crystal's structure and ground state.", "An order of the f orbitals strains the crystal by up to 0.5% and shifts atoms by up to 0.01 Å, which is averaged out in the structure that is given."]}, "run_times": {"this_property": ["Our DFT code, r²SCAN+U single point with Bader charges (20 atoms, 108 k-points, spin-polarised): 20 s on 16 vCPUs (Intel Xeon)."]}}